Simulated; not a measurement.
{"material": "amorphous SiO₂/largely crystalline HfO₂ with an oxide layer of 75% Ti and 25% Hg", "family": "dipole layers between amorphous silica and largely crystalline hafnia", "design": {"dopant": "Ti", "codopant": "Hg", "share": 25}, "added_cations_1e14_per_cm2": {"Hg": 1.81, "Ti": 5.44}, "method": "Learned potentials made this structure. NEP89 quenched the two films, and PET-MAD relaxed them, and then, with every mass set to 25 u, melted the middle of the stack at 5000 K, held it at 3200 K for 4.5 ps, cooled it to 1400 K in 9 ps and then to 100 K, and relaxed it. r²SCAN at 500 eV (PAW, Γ point, dipole correction) then relaxed it for up to 12 steps, towards 0.12 eV/Å. Atoms tagged 0 stayed where the potentials put them, and those tagged 2 moved as one body. The undoped stacks' and crystalline oxides' values were calculated beforehand in the DFT code, with the same PAW files. A threshold shift is the vacuum step of a blank, which is the same stack with a layer of HfO₂, less this stack's.", "check_against_measurements": "This method missed its check: for six elements, differences between mean shifts were 0.32 V off, where 0.25 was allowed and predicting no change gives 0.44. That supports a large change's direction, and not its size. The other quantities are unchecked. No measured shift was compared for Hg. Measured with Ti alone, in other stacks: about +0.25 V for 1 nm of its oxide (Maeng et al., Applied Physics Letters 96, 082905, 2010).", "limits": "There is no silicon channel, gate metal or fixed charge, and the layer was put at the interface by hand. The potentials have no explicit long-range electrostatics. PET-MAD's energies favour large dipoles more than r²SCAN's do, so it probably exaggerates differences between layers. The slab's free faces can set its gap. The melt's height is fixed by an assumed volume for each oxide, which the added thickness mostly repeats.", "note": "This is one small glass. Its step scatters from glass to glass by 0.6 to 1.2 V, depending on the layer, so only the mean of many is a prediction. A state's shares are as the DFT code divides it among the atoms, and another division would give other shares.", "zero_of_the_shifts": "The blank only adds HfO₂ to HfO₂, which should shift nothing, yet its vacuum step lies 0.26 ± 0.05 V from that of the stack with no layer, for an unknown cause. So the zero of these shifts is unsure by about that much, and those from the blank were mostly more negative than the measured ones.", "threshold_shift_of_all_cells_V": {"mean": -0.39, "standard_error": 0.068, "cells": 112, "mean_from_the_stack_with_no_layer": -0.12}, "r2SCAN": {"vacuum_step_hafnia_less_silica_eV": -1.286, "slab_gap_eV": 2.677, "highest_filled_state_shares": {"O": 0.95, "Si": 0.0, "Hf": 0.05, "Ti": 0.0, "Hg": 0.0}, "lowest_empty_state_shares": {"O": 0.33, "Si": 0.02, "Hf": 0.02, "Ti": 0.34, "Hg": 0.29}, "threshold_shift_V": -0.285, "largest_force_left_eV_per_angstrom": 0.089, "dopants": {"Hg": {"effective_coordination_number": 2.15, "oxygen_bond_angstrom": 2.032, "share_of_its_oxygens_on_Si": 0.5, "share_of_its_oxygens_on_Hf": 0.0}, "Ti": {"effective_coordination_number": 4.33, "oxygen_bond_angstrom": 1.86, "share_of_its_oxygens_on_Si": 0.33, "share_of_its_oxygens_on_Hf": 0.5}}, "Si_O_Si_bridges": 43, "oxygens_on_one_Si": 10, "O_O_bonds": 0}, "structure_from_the_learned_potentials": {"cell_angstrom": [10.5, 10.5, 29.0], "elements": "O Si Si O O Si Si O O Si O O O O O O Si Si O O O O O Si O O O O O Si O O Si Si Si O O O O O Si O Si O O Si O Si O O O O O O Si Si Si O Si O Si O O O O O Si Si Si O O O O O O O Hf O O Hf Hf O Hf O Hf O O Hf O O O Hf O O Hf O Hf O O Hf O O O O Hf O O O Hf Hf O O O Hf O Hf O Hf O O O Hf O Hf O Hf O O O Hf O O Hf O O Hf O Hf O O O Hf O O O O Ti Ti Ti O Ti Hg O O Hg O Ti O O O O O O Ti O O", "tags": "0111011010010010000011001111000001011000110100110100011000110100110110001221211212112121121222211112112222122112222121112112211212111221221121221111111111111111111111", "positions_angstrom": [[3.617, 1.126, 7.386], [9.814, 9.447, 11.481], [7.13, 2.105, 10.909], [7.466, 0.919, 9.844], [2.63, 7.328, 5.559], [5.896, 6.162, 12.567], [2.422, 2.204, 11.325], [6.095, 4.151, 5.796], [5.409, 7.571, 13.249], [1.507, 3.139, 6.182], [9.418, 0.23, 6.013], [1.393, 7.964, 9.734], [2.141, 4.634, 5.943], [0.182, 6.115, 6.005], [6.034, 3.04, 10.205], [10.441, 2.784, 5.85], [6.279, 2.517, 5.986], [1.749, 6.162, 6.335], [7.219, 9.412, 6.865], [8.988, 1.961, 7.936], [0.701, 9.14, 12.281], [8.552, 2.845, 11.153], [2.459, 2.173, 5.285], [8.832, 9.543, 6.966], [4.849, 4.956, 12.947], [4.481, 8.645, 11.058], [7.384, 5.74, 13.002], [2.684, 4.313, 14.403], [9.32, 8.074, 6.57], [2.61, 7.685, 8.655], [4.846, 8.746, 6.326], [6.202, 2.205, 7.585], [6.778, 5.261, 6.787], [4.514, 8.818, 12.715], [9.443, 6.507, 6.941], [9.828, 0.391, 10.611], [6.41, 1.625, 12.261], [1.699, 2.822, 7.777], [9.465, 6.393, 8.573], [7.808, 2.2, 5.535], [4.961, 1.311, 12.911], [5.82, 6.428, 10.93], [3.26, 8.761, 6.102], [9.502, 8.116, 10.588], [5.09, 1.649, 5.27], [9.194, 1.832, 6.311], [2.592, 1.661, 9.811], [1.54, 8.196, 13.287], [9.324, 9.931, 8.464], [0.354, 5.718, 10.592], [3.969, 6.852, 8.968], [2.619, 8.9, 7.58], [6.53, 4.688, 8.286], [8.687, 9.62, 12.648], [4.286, 4.073, 14.201], [3.077, 2.262, 8.413], [6.088, 8.315, 7.232], [6.265, 6.781, 6.742], [10.453, 7.064, 9.771], [1.169, 2.597, 15.753], [3.602, 1.123, 5.755], [3.661, 1.434, 12.0], [8.343, 5.433, 6.442], [1.749, 6.509, 7.943], [3.031, 8.777, 13.338], [5.111, 10.231, 13.27], [5.746, 3.326, 8.664], [8.957, 0.802, 9.21], [5.114, 7.55, 9.994], [5.972, 8.356, 8.865], [3.092, 10.142, 5.252], [4.138, 3.494, 8.513], [10.017, 0.215, 17.476], [0.318, 7.929, 21.724], [0.367, 9.68, 23.679], [1.66, 1.158, 18.177], [1.733, 9.679, 22.204], [9.489, 4.533, 18.063], [9.554, 6.246, 19.948], [6.982, 2.672, 22.223], [8.24, 6.159, 18.487], [5.57, 0.927, 21.734], [8.198, 9.759, 17.697], [0.9, 8.079, 14.805], [9.573, 4.423, 23.315], [2.297, 6.131, 16.5], [8.425, 9.676, 23.744], [0.292, 4.385, 19.556], [7.102, 4.471, 18.122], [8.093, 4.422, 21.936], [3.595, 4.49, 19.51], [6.981, 6.173, 22.222], [3.168, 9.677, 23.738], [8.427, 6.176, 23.744], [1.732, 2.678, 22.201], [6.69, 9.678, 20.164], [5.673, 8.007, 19.432], [1.707, 4.139, 17.85], [3.643, 7.984, 19.338], [6.985, 9.674, 22.218], [1.514, 9.665, 20.016], [3.723, 0.89, 19.517], [5.611, 2.672, 23.695], [5.566, 4.422, 21.736], [1.731, 6.179, 22.204], [2.848, 7.929, 21.92], [9.448, 9.507, 19.526], [8.096, 7.924, 21.931], [9.572, 7.925, 23.314], [3.01, 2.67, 18.724], [6.819, 6.194, 20.092], [5.567, 7.918, 21.736], [8.426, 2.672, 23.748], [9.574, 0.925, 23.313], [5.612, 6.17, 23.695], [3.064, 9.763, 18.398], [0.316, 4.427, 21.723], [5.756, 0.925, 19.511], [2.646, 10.076, 16.468], [5.114, 9.728, 18.253], [0.369, 2.678, 23.68], [5.602, 4.435, 19.517], [7.421, 1.008, 18.254], [4.315, 4.426, 23.316], [5.611, 9.674, 23.685], [0.229, 7.93, 19.555], [1.545, 6.132, 19.944], [2.85, 0.926, 21.918], [8.866, 1.816, 13.7], [4.315, 7.925, 23.316], [8.395, 2.634, 16.464], [9.744, 7.399, 17.54], [0.144, 0.733, 19.512], [2.846, 4.431, 21.92], [0.368, 6.176, 23.681], [1.04, 0.668, 16.208], [0.321, 0.932, 21.722], [4.316, 0.925, 23.315], [4.993, 2.716, 18.347], [1.543, 2.752, 20.15], [8.098, 0.924, 21.928], [3.038, 6.211, 18.455], [3.169, 2.677, 23.731], [3.169, 6.179, 23.736], [7.974, 9.87, 15.726], [9.603, 2.494, 19.449], [8.815, 0.029, 14.248], [1.268, 5.082, 11.989], [0.785, 7.22, 16.375], [5.029, 6.18, 18.363], [9.86, 2.494, 12.396], [6.681, 3.436, 15.786], [0.013, 10.476, 14.671], [5.004, 4.51, 15.578], [8.894, 5.647, 14.282], [7.266, 7.94, 18.081], [8.209, 2.896, 18.224], [10.447, 4.173, 12.887], [6.79, 2.731, 20.1], [4.706, 2.456, 14.053], [1.642, 6.651, 12.79], [2.492, 3.835, 11.404], [1.59, 8.028, 17.952], [1.486, 4.342, 15.844], [0.025, 5.517, 15.532], [1.027, 1.804, 12.036]]}, "structure_after_r2SCAN": {"cell_angstrom": [10.5, 10.5, 29.0], "elements": "O Si Si O O Si Si O O Si O O O O O O Si Si O O O O O Si O O O O O Si O O Si Si Si O O O O O Si O Si O O Si O Si O O O O O O Si Si Si O Si O Si O O O O O Si Si Si O O O O O O O Hf O O Hf Hf O Hf O Hf O O Hf O O O Hf O O Hf O Hf O O Hf O O O O Hf O O O Hf Hf O O O Hf O Hf O Hf O O O Hf O Hf O Hf O O O Hf O O Hf O O Hf O Hf O O O Hf O O O O Ti Ti Ti O Ti Hg O O Hg O Ti O O O O O O Ti O O", "tags": "0111011010010010000011001111000001011000110100110100011000110100110110001221211212112121121222211112112222122112222121112112211212111221221121221111111111111111111111", "positions_angstrom": [[3.617, 1.126, 7.386], [9.961, 9.514, 11.428], [7.213, 2.156, 10.902], [7.535, 0.926, 9.886], [2.63, 7.328, 5.559], [6.123, 6.217, 12.526], [2.518, 2.25, 11.325], [6.095, 4.151, 5.796], [5.554, 7.594, 13.215], [1.507, 3.139, 6.182], [9.418, 0.23, 6.013], [1.402, 7.971, 9.724], [2.141, 4.634, 5.943], [0.182, 6.115, 6.005], [6.075, 3.038, 10.194], [10.441, 2.784, 5.85], [6.279, 2.517, 5.986], [1.749, 6.162, 6.335], [7.219, 9.412, 6.865], [8.988, 1.961, 7.936], [0.9, 9.234, 12.137], [8.636, 2.912, 11.104], [2.459, 2.173, 5.285], [8.832, 9.543, 6.966], [5.208, 4.928, 12.95], [4.538, 8.631, 11.046], [7.66, 5.941, 12.916], [2.93, 4.489, 14.272], [9.32, 8.074, 6.57], [2.61, 7.685, 8.655], [4.846, 8.746, 6.326], [6.202, 2.205, 7.585], [6.778, 5.261, 6.787], [4.661, 8.843, 12.684], [9.443, 6.507, 6.941], [9.948, 0.44, 10.544], [6.528, 1.723, 12.283], [1.699, 2.822, 7.777], [9.465, 6.393, 8.573], [7.808, 2.2, 5.535], [5.08, 1.353, 12.898], [5.917, 6.439, 10.895], [3.26, 8.761, 6.102], [9.561, 8.149, 10.608], [5.09, 1.649, 5.27], [9.194, 1.832, 6.311], [2.626, 1.669, 9.82], [1.695, 8.295, 13.174], [9.324, 9.931, 8.464], [0.393, 5.717, 10.569], [3.969, 6.852, 8.968], [2.619, 8.9, 7.58], [6.53, 4.688, 8.286], [8.916, 9.717, 12.658], [4.512, 4.103, 14.17], [3.077, 2.262, 8.413], [6.088, 8.315, 7.232], [6.265, 6.781, 6.742], [10.463, 7.069, 9.767], [1.485, 2.807, 15.67], [3.602, 1.123, 5.755], [3.778, 1.497, 11.983], [8.343, 5.433, 6.442], [1.749, 6.509, 7.943], [3.19, 8.834, 13.321], [5.263, 10.264, 13.198], [5.746, 3.326, 8.664], [8.999, 0.814, 9.2], [5.142, 7.531, 9.982], [5.972, 8.356, 8.865], [3.092, 10.142, 5.252], [4.138, 3.494, 8.513], [10.484, 0.425, 17.365], [0.843, 8.176, 21.562], [0.892, 9.927, 23.516], [2.15, 1.396, 17.995], [2.258, 9.926, 22.042], [9.966, 4.769, 17.945], [10.064, 6.479, 19.821], [7.507, 2.919, 22.06], [8.724, 6.396, 18.374], [6.096, 1.174, 21.572], [8.652, 9.984, 17.704], [1.034, 8.283, 14.681], [10.098, 4.67, 23.152], [2.655, 6.34, 16.328], [8.951, 9.923, 23.582], [0.786, 4.615, 19.411], [7.57, 4.738, 17.963], [8.618, 4.669, 21.773], [4.08, 4.728, 19.308], [7.507, 6.42, 22.06], [3.694, 9.924, 23.576], [8.952, 6.423, 23.582], [2.258, 2.925, 22.039], [7.234, 9.921, 19.968], [6.142, 8.242, 19.285], [2.147, 4.371, 17.712], [4.119, 8.222, 19.156], [7.51, 9.921, 22.056], [2.037, 9.907, 19.852], [4.206, 1.14, 19.344], [6.137, 2.919, 23.532], [6.091, 4.669, 21.574], [2.257, 6.426, 22.042], [3.373, 8.176, 21.758], [9.97, 9.752, 19.436], [8.621, 8.171, 21.768], [10.097, 8.172, 23.152], [3.495, 2.907, 18.53], [7.308, 6.432, 19.946], [6.092, 8.165, 21.573], [8.951, 2.919, 23.585], [10.099, 1.172, 23.151], [6.138, 6.418, 23.532], [3.546, 10.004, 18.214], [0.841, 4.674, 21.56], [6.236, 1.179, 19.365], [3.093, 10.295, 16.288], [5.602, 9.975, 18.113], [0.894, 2.925, 23.517], [6.083, 4.688, 19.366], [7.902, 1.274, 18.122], [4.84, 4.673, 23.154], [6.136, 9.922, 23.523], [0.738, 8.165, 19.417], [2.064, 6.38, 19.78], [3.375, 1.173, 21.756], [8.985, 1.945, 13.664], [4.84, 8.172, 23.154], [8.771, 2.946, 16.324], [10.199, 7.656, 17.459], [0.67, 0.981, 19.364], [3.371, 4.678, 21.758], [0.893, 6.423, 23.518], [1.455, 0.861, 16.053], [0.846, 1.179, 21.56], [4.841, 1.172, 23.152], [5.505, 2.944, 18.224], [2.072, 2.982, 19.983], [8.624, 1.172, 21.765], [3.507, 6.452, 18.258], [3.694, 2.924, 23.568], [3.694, 6.426, 23.573], [8.392, 10.03, 15.734], [10.123, 2.73, 19.295], [9.143, 0.169, 14.226], [1.382, 5.146, 11.943], [1.15, 7.436, 16.257], [5.506, 6.43, 18.209], [9.96, 2.61, 12.353], [6.949, 3.586, 15.766], [0.373, 10.761, 14.512], [5.164, 4.483, 15.602], [9.164, 5.836, 14.216], [7.73, 8.149, 17.958], [8.678, 3.146, 18.106], [10.589, 4.266, 12.888], [7.326, 2.998, 19.934], [4.804, 2.467, 14.065], [1.764, 6.74, 12.709], [2.598, 3.884, 11.367], [2.064, 8.258, 17.785], [1.782, 4.555, 15.749], [0.325, 5.737, 15.438], [1.118, 1.875, 12.037]]}, "run_times": ["melt and quench of 2 cells with the learned potential PET-MAD, 64 runs (166 atoms): 3,304 to 5,383 s each on 4 vCPUs (AMD EPYC, Intel Xeon).", "r²SCAN relaxation, 123 runs (166 atoms): 114 to 1,283 s each on 16 vCPUs (AMD EPYC, Intel Xeon).", "HSE06 single point, 4 runs (166 atoms): 434 to 530 s each on 16 vCPUs (AMD EPYC)."]}